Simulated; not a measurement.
{"material": "amorphous SiO₂/largely crystalline HfO₂ with an oxide layer of 75% Pr and 25% Sr", "family": "dipole layers between amorphous silica and largely crystalline hafnia", "design": {"dopant": "Sr", "codopant": "Pr", "share": 75}, "added_cations_1e14_per_cm2": {"Pr": 5.44, "Sr": 1.81}, "method": "Learned potentials made this structure. NEP89 quenched the two films, and PET-MAD relaxed them, and then, with every mass set to 25 u, melted the middle of the stack at 5000 K, held it at 3200 K for 4.5 ps, cooled it to 1400 K in 9 ps and then to 100 K, and relaxed it. r²SCAN in our DFT code at 500 eV (PAW, Γ point, dipole correction) then relaxed it for up to 12 steps, towards 0.12 eV/Å. Atoms tagged 0 stayed where the potentials put them, and those tagged 2 moved as one body. The undoped stacks' and crystalline oxides' values were calculated beforehand in our DFT code, with the same PAW files. A threshold shift is the vacuum step of a blank, which is the same stack with a layer of HfO₂, less this stack's. The learned potential is poor for open 4f shells, so it melted La in place of Pr, and only the DFT relaxation tells the two apart. There Pr is trivalent, with its 4f electrons held in the core, so their levels are left out of the gap.", "check_against_measurements": "This method missed its check: for six elements, differences between mean shifts were 0.32 V off, where 0.25 was allowed and predicting no change gives 0.44. That supports a large change's direction, and not its size. The other quantities are unchecked. No measured shift was compared for Pr. Measured with Sr alone, in other stacks: the most negative of five caps of unknown dose (Kirsch et al., Applied Physics Letters, 2008), whose shifts were 0.25 to 0.6 V in size (Sivasubramani et al., VLSI Symposium 2007).", "limits": "There is no silicon channel, gate metal or fixed charge, and the layer was put at the interface by hand. The potentials have no explicit long-range electrostatics. PET-MAD's energies favour large dipoles more than r²SCAN's do, so it probably exaggerates differences between layers. The slab's free faces can set its gap. The melt's height is fixed by an assumed volume for each oxide, which the added thickness mostly repeats.", "note": "This is one small glass. Its step scatters from glass to glass by 0.6 to 1.2 V, depending on the layer, so only the mean of many is a prediction. A state's shares are as our DFT code divides it among the atoms, and another division would give other shares.", "caution": "Some of these results are doubtful; see the notes after them.", "zero_of_the_shifts": "The blank only adds HfO₂ to HfO₂, which should shift nothing, yet its vacuum step lies 0.26 ± 0.05 V from that of the stack with no layer, for an unknown cause. So the zero of these shifts is unsure by about that much, and those from the blank were mostly more negative than the measured ones.", "threshold_shift_of_all_cells_V": {"mean": -0.801, "standard_error": 0.067, "cells": 128, "mean_from_the_stack_with_no_layer": -0.536}, "r2SCAN": {"vacuum_step_hafnia_less_silica_eV": -0.358, "slab_gap_eV": 3.453, "highest_filled_state_shares": {"Si": 0.0, "O": 0.94, "Hf": 0.06, "Pr": 0.0, "Sr": 0.0}, "lowest_empty_state_shares": {"Si": 0.0, "O": 0.38, "Hf": 0.62, "Pr": 0.0, "Sr": 0.0}, "threshold_shift_V": -0.803, "largest_force_left_eV_per_angstrom": 0.088, "dopants": {"Pr": {"effective_coordination_number": 5.53, "oxygen_bond_angstrom": 2.401, "share_of_its_oxygens_on_Si": 0.37, "share_of_its_oxygens_on_Hf": 0.67}, "Sr": {"effective_coordination_number": 6.36, "oxygen_bond_angstrom": 2.569, "share_of_its_oxygens_on_Si": 0.5, "share_of_its_oxygens_on_Hf": 0.57}}, "Si_O_Si_bridges": 43, "oxygens_on_one_Si": 10, "O_O_bonds": 0}, "structure_from_the_learned_potentials": {"cell_angstrom": [10.5, 10.5, 30.0], "elements": "Si Si O O Si O Si O Si Si O O O O O O Si O O Si O O Si O O O O O Si O O O O Si O O Si Si O O Si O Si Si O O Si Si O O O O O O Si O O O O O O O Si O O Si O Si Si O O Si O O O O O O Hf O Hf O O O Hf O O O O O O O Hf O O Hf O O O Hf O Hf Hf Hf Hf O Hf O Hf Hf O Hf O O O O O Hf O O Hf Hf O O Hf Hf O O O O O O O O O Hf Hf O O O Hf O Hf Hf Pr O O O O O Pr Pr Sr Pr O Pr Pr O O O O Sr O", "tags": "0101000011100001110111100100111111100110000111000101011000111001111011102221111221112111112212221111212212212112212121122121211112111222112111121111111111111111111", "positions_angstrom": [[4.026, 0.804, 6.325], [9.203, 1.638, 12.935], [7.85, 9.579, 5.479], [7.893, 6.6, 10.105], [6.425, 9.243, 6.237], [7.815, 1.216, 8.693], [9.622, 6.257, 6.154], [5.628, 2.714, 8.972], [4.35, 7.513, 11.521], [2.711, 2.856, 10.915], [3.418, 2.426, 12.28], [0.784, 2.546, 5.634], [5.471, 4.987, 5.685], [0.204, 5.222, 5.454], [9.85, 6.064, 7.773], [5.452, 7.466, 10.263], [6.892, 2.043, 9.725], [1.887, 9.84, 9.584], [6.724, 6.075, 7.746], [6.449, 6.433, 9.387], [10.087, 4.233, 9.596], [3.636, 3.931, 10.203], [9.246, 3.711, 10.84], [9.876, 7.841, 5.807], [8.093, 5.905, 5.645], [4.631, 7.465, 13.146], [2.8, 4.302, 5.573], [1.184, 4.244, 7.647], [8.174, 6.337, 11.683], [8.698, 0.253, 12.265], [1.365, 6.077, 9.723], [2.224, 1.88, 9.694], [0.29, 1.493, 18.456], [4.817, 4.06, 9.195], [5.839, 5.05, 9.892], [3.598, 0.368, 7.858], [8.024, 10.09, 8.602], [1.862, 5.652, 11.231], [6.971, 6.279, 12.724], [4.524, 2.376, 6.169], [1.084, 0.961, 5.937], [5.212, 10.276, 5.853], [9.383, 9.387, 6.049], [0.231, 7.671, 12.589], [9.908, 2.536, 11.738], [2.028, 0.304, 12.191], [1.238, 4.073, 6.035], [2.177, 0.593, 8.647], [4.113, 4.438, 7.826], [6.512, 9.423, 12.508], [6.049, 7.687, 5.838], [3.339, 6.26, 11.332], [2.629, 0.649, 5.457], [7.993, 9.531, 10.117], [7.383, 10.242, 11.464], [6.734, 9.429, 7.839], [9.28, 9.691, 7.654], [1.032, 0.646, 7.525], [7.789, 3.201, 10.374], [7.914, 10.094, 15.687], [3.579, 8.934, 11.327], [10.432, 10.447, 5.356], [4.257, 4.004, 6.268], [0.226, 8.333, 14.038], [8.962, 4.924, 11.882], [2.057, 9.608, 11.182], [0.911, 8.5, 11.42], [0.467, 5.274, 8.667], [4.206, 7.848, 14.714], [9.142, 7.524, 12.24], [3.072, 6.924, 15.441], [6.55, 6.152, 6.152], [5.494, 9.76, 23.832], [7.96, 8.34, 22.49], [2.944, 9.883, 23.946], [2.888, 1.271, 18.399], [2.268, 9.931, 20.265], [0.063, 0.935, 21.837], [1.711, 2.914, 18.904], [10.467, 9.911, 23.988], [9.796, 1.337, 23.636], [6.441, 1.008, 10.918], [0.222, 8.208, 21.931], [5.398, 7.609, 21.576], [9.563, 4.674, 23.503], [10.403, 1.308, 13.96], [7.928, 10.037, 20.473], [10.12, 6.678, 19.156], [8.014, 6.371, 20.56], [0.009, 5.187, 21.762], [3.055, 6.541, 23.873], [7.984, 4.489, 22.319], [1.486, 10.212, 18.361], [0.559, 3.0, 23.782], [8.429, 6.366, 23.963], [6.715, 9.945, 22.262], [10.206, 9.636, 19.251], [8.214, 1.129, 18.184], [4.614, 6.64, 19.044], [4.456, 3.31, 16.716], [5.524, 1.284, 22.027], [1.552, 8.468, 15.581], [4.199, 8.223, 23.384], [1.889, 2.996, 22.256], [3.97, 8.221, 20.181], [2.712, 8.25, 21.97], [1.6, 9.946, 22.339], [8.118, 5.877, 15.482], [4.251, 1.037, 23.636], [9.32, 0.948, 19.914], [2.246, 8.532, 17.603], [9.621, 8.016, 23.54], [0.369, 6.426, 23.844], [4.646, 9.782, 21.427], [2.789, 4.788, 22.029], [0.73, 3.167, 20.596], [5.776, 1.727, 24.644], [4.189, 4.886, 20.074], [7.626, 8.228, 18.219], [8.646, 2.946, 24.344], [6.925, 6.315, 22.446], [9.483, 4.87, 19.942], [8.034, 0.856, 22.915], [3.078, 4.213, 18.044], [4.318, 4.924, 23.538], [7.062, 2.849, 18.616], [0.362, 4.412, 18.308], [4.562, 9.634, 18.905], [5.273, 4.723, 15.701], [3.475, 3.001, 23.707], [8.017, 2.421, 13.694], [3.336, 2.94, 20.356], [0.788, 10.189, 16.348], [5.547, 6.753, 23.82], [2.729, 1.132, 22.115], [1.682, 6.45, 22.275], [4.136, 0.862, 20.195], [6.19, 2.283, 16.79], [6.007, 4.279, 24.324], [5.353, 4.89, 21.761], [8.802, 8.122, 19.733], [5.612, 8.05, 15.522], [9.667, 5.174, 16.587], [6.836, 2.794, 23.405], [1.958, 6.316, 17.987], [3.292, 9.238, 14.662], [3.257, 2.514, 15.379], [1.632, 4.03, 11.492], [5.543, 4.164, 18.746], [8.263, 4.576, 18.058], [9.497, 1.212, 16.147], [1.623, 2.856, 13.918], [6.35, 6.268, 17.422], [6.392, 10.157, 17.57], [5.808, 1.454, 19.348], [7.724, 8.325, 14.353], [6.923, 4.417, 14.135], [8.527, 2.874, 20.118], [2.536, 6.428, 20.284], [0.962, 6.212, 12.476], [0.411, 6.74, 16.279], [4.324, 0.301, 13.008], [10.296, 3.655, 15.566]]}, "structure_after_r2SCAN": {"cell_angstrom": [10.5, 10.5, 30.0], "elements": "Si Si O O Si O Si O Si Si O O O O O O Si O O Si O O Si O O O O O Si O O O O Si O O Si Si O O Si O Si Si O O Si Si O O O O O O Si O O O O O O O Si O O Si O Si Si O O Si O O O O O O Hf O Hf O O O Hf O O O O O O O Hf O O Hf O O O Hf O Hf Hf Hf Hf O Hf O Hf Hf O Hf O O O O O Hf O O Hf Hf O O Hf Hf O O O O O O O O O Hf Hf O O O Hf O Hf Hf Pr O O O O O Pr Pr Sr Pr O Pr Pr O O O O Sr O", "tags": "0101000011100001110111100100111111100110000111000101011000111001111011102221111221112111112212221111212212212112212121122121211112111222112111121111111111111111111", "positions_angstrom": [[4.026, 0.804, 6.325], [9.285, 1.521, 12.813], [7.85, 9.579, 5.479], [7.964, 6.539, 10.017], [6.425, 9.243, 6.237], [7.815, 1.216, 8.693], [9.622, 6.257, 6.154], [5.628, 2.714, 8.972], [4.42, 7.505, 11.474], [2.792, 2.864, 10.832], [3.626, 2.345, 12.074], [0.784, 2.546, 5.634], [5.471, 4.987, 5.685], [0.204, 5.222, 5.454], [9.85, 6.064, 7.773], [5.502, 7.475, 10.198], [6.885, 2.024, 9.739], [1.945, 9.886, 9.652], [6.724, 6.075, 7.746], [6.488, 6.421, 9.37], [10.093, 4.18, 9.538], [3.604, 4.025, 10.132], [9.294, 3.643, 10.8], [9.876, 7.841, 5.807], [8.093, 5.905, 5.645], [4.772, 7.34, 13.057], [2.8, 4.302, 5.573], [1.184, 4.244, 7.647], [8.274, 6.287, 11.582], [8.782, 0.179, 12.081], [1.354, 6.042, 9.746], [2.229, 1.923, 9.626], [0.483, 1.225, 18.244], [4.84, 4.077, 9.183], [5.872, 5.042, 9.894], [3.598, 0.368, 7.858], [8.024, 10.09, 8.602], [1.921, 5.609, 11.232], [7.059, 6.226, 12.597], [4.524, 2.376, 6.169], [1.084, 0.961, 5.937], [5.212, 10.276, 5.853], [9.383, 9.387, 6.049], [0.286, 7.642, 12.553], [9.998, 2.457, 11.642], [2.154, 0.332, 12.282], [1.238, 4.073, 6.035], [2.177, 0.593, 8.647], [4.113, 4.438, 7.826], [6.594, 9.356, 12.507], [6.049, 7.687, 5.838], [3.365, 6.293, 11.267], [2.629, 0.649, 5.457], [7.965, 9.447, 10.068], [7.404, 10.174, 11.42], [6.734, 9.429, 7.839], [9.28, 9.691, 7.654], [1.032, 0.646, 7.525], [7.796, 3.166, 10.406], [8.089, 9.936, 15.5], [3.684, 8.958, 11.354], [10.432, 10.447, 5.356], [4.257, 4.004, 6.268], [0.185, 8.22, 14.032], [9.061, 4.879, 11.831], [2.175, 9.644, 11.245], [1.031, 8.544, 11.49], [0.467, 5.274, 8.667], [4.376, 7.679, 14.627], [9.224, 7.5, 12.099], [3.289, 6.696, 15.333], [6.55, 6.152, 6.152], [5.722, 9.459, 23.564], [8.188, 8.04, 22.222], [3.172, 9.582, 23.677], [3.092, 0.979, 18.16], [2.495, 9.635, 20.032], [0.292, 0.648, 21.574], [1.931, 2.627, 18.651], [10.695, 9.61, 23.72], [10.024, 1.036, 23.367], [6.448, 0.95, 10.904], [0.438, 7.898, 21.653], [5.563, 7.22, 21.273], [9.791, 4.373, 23.234], [10.468, 1.089, 13.797], [8.105, 9.748, 20.204], [10.305, 6.37, 18.798], [8.267, 6.069, 20.304], [0.229, 4.907, 21.49], [3.283, 6.24, 23.605], [8.212, 4.188, 22.05], [1.686, 9.944, 18.158], [0.787, 2.699, 23.514], [8.657, 6.065, 23.695], [6.943, 9.644, 21.994], [10.424, 9.367, 19.07], [8.423, 0.854, 17.991], [4.731, 6.333, 18.71], [4.694, 2.969, 16.437], [5.752, 0.983, 21.758], [1.695, 8.22, 15.452], [4.427, 7.922, 23.116], [2.117, 2.695, 21.988], [4.154, 7.919, 19.902], [2.94, 7.949, 21.701], [1.828, 9.645, 22.071], [8.358, 5.702, 15.277], [4.479, 0.736, 23.368], [9.516, 0.661, 19.704], [2.363, 8.235, 17.428], [9.849, 7.715, 23.272], [0.597, 6.125, 23.576], [4.904, 9.453, 21.15], [3.017, 4.487, 21.761], [0.944, 2.884, 20.341], [6.004, 1.426, 24.376], [4.407, 4.594, 19.843], [7.863, 7.947, 17.986], [8.874, 2.645, 24.076], [7.153, 6.014, 22.178], [9.728, 4.563, 19.681], [8.262, 0.555, 22.646], [3.306, 3.858, 17.707], [4.546, 4.623, 23.27], [7.281, 2.582, 18.38], [0.621, 4.142, 18.058], [4.731, 9.338, 18.634], [5.464, 4.451, 15.492], [3.703, 2.7, 23.439], [8.098, 2.29, 13.566], [3.552, 2.661, 20.095], [0.976, 9.969, 16.172], [5.775, 6.452, 23.552], [2.957, 0.831, 21.847], [1.91, 6.149, 22.007], [4.362, 0.558, 19.938], [6.431, 1.989, 16.568], [6.235, 3.978, 24.056], [5.591, 4.551, 21.502], [9.06, 7.815, 19.481], [5.79, 7.888, 15.424], [9.915, 4.924, 16.364], [7.064, 2.493, 23.136], [2.264, 5.976, 17.69], [3.424, 9.036, 14.562], [3.622, 2.075, 15.047], [1.72, 3.981, 11.542], [5.771, 3.889, 18.546], [8.491, 4.258, 17.782], [9.707, 0.978, 16.004], [1.794, 2.463, 13.722], [6.579, 5.991, 17.236], [6.649, 9.889, 17.408], [6.008, 1.169, 19.086], [7.882, 8.132, 14.24], [7.115, 4.323, 13.931], [8.739, 2.606, 19.883], [2.718, 6.114, 20.007], [1.019, 6.195, 12.454], [0.668, 6.446, 16.031], [4.524, 0.3, 13.121], [10.573, 3.387, 15.372]]}, "notes_on_the_results": {"known_limit": "Where our DFT code holds a lanthanide's 4f shell in the core, it uses pslibrary's PAW files with an added f projector. That projector was set by agreement with VASP, so a repeat in VASP isn't wholly independent. "}, "run_times": ["melt and quench of 2 cells with the learned potential PET-MAD, 64 runs (163 atoms): 2,326 to 5,967 s each on 4 vCPUs (AMD EPYC, Intel Xeon).", "r²SCAN relaxation in our DFT code, 128 runs (163 atoms): 181 to 1,067 s each on 16 vCPUs (AMD EPYC, Intel Xeon).", "HSE06 single point in our DFT code, 4 runs (163 atoms): 485 to 1,467 s each on 16 vCPUs (AMD EPYC, Intel Xeon)."]}